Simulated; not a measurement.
{"subject": "Segregation of Cl in place of Si to the coincidence interface of tetragonal MoSi2(110) with Ta-terminated WC-type TaN(0001)", "series": ["Guests in place of Si at the coincidence interface of tetragonal MoSi2(110) with Ta-terminated WC-type TaN(0001), in which the guest changes", "Cl in place of Si at the interfaces of MoSi2 (C11b), in which the other material or the faces that meet changes"], "method": "Plane-wave PAW r²SCAN, at a cutoff of 510 eV, with no spin–orbit coupling, zero-point energy or entropy. The periodic cell has 135 sites and one guest for every 0.71 nm² of the interface, 9.0 Å from its images. Its size is fixed, and its second interface, whose atoms are held, is 13.6 Å away across the MoSi2. The learned potential PET-MAD proposed forms at the interface from 80 starts. r²SCAN relaxed 7 of those forms, mostly the likeliest to be lowest. The perfect crystal, in a cell of 81 sites, was searched likewise. Throughout, the perfect crystal included, the guest replaces one Si atom. It may prefer another sort of site, which isn't compared here. A guest beside a vacancy wasn't tried, and a large one may lie lower there. Nor was it tried on the sites of the TaN or inside that, where it may lie lower. Relaxations ran to 0.015 eV/Å, looser than the program's default, on 6 k-points with a Gaussian smearing of 0.25 eV. Each energy is a single point on 34 k-points, at a smearing of 0.15 eV, with a search for lower electronic states, extrapolated to no smearing. In those the program solves a few k-points and interpolates to the rest, which isn't its default, and the search's trials take a coarser mesh. The other cells' meshes are about as dense. The other methods are such single points on r²SCAN's lowest structures, scaled to their own volume of MoSi2: PBEsol (480 eV, lengths × 0.9978) and RPBE (480 eV, lengths × 1.0101). Neighbours are an element's atoms up to 1.25 times as far as its nearest. A segregation energy is a form's energy less that of the guest's lowest form in the perfect crystal, so a negative one means that the interface binds it. The perfect crystal's lowest form was also relaxed in r²SCAN in a cell of 432 sites. That changes its lowest energy by +0.02 eV in r²SCAN, +0.01 eV in PBEsol and +0.02 eV in RPBE, and the segregation energies count from there. Whether the guest would dissolve or precipitate isn't tested.", "known_errors": "In our tests on 6 cases at interfaces, twice the area moved the lowest segregation energy by 0.04 eV on average (8% of the mean size, and at most 0.11 eV), and the change in the work of separation by 0.07 eV on average (8% of the mean size, and at most 0.18 eV). Harder searches on other potentials found a form over 0.05 eV lower, in the bulk or at the interface, in none of 20 random cases, and on the faces in 4 of 20. None of those tests had a compound wire or SiO2. In MoSi2 and WSi2 a defect's energy can converge slowly with the cell's size. So a weak binding's sign may differ at a lower coverage. ", "lab_check": "Too few measurements could be compared to pass or fail our segregation energies at interfaces. Against the only one, a loosely measured enthalpy at Al's interface with Al₂O₃, r²SCAN bound the guest too weakly, by 57% of the measured size.", "clean_interface": {"method": "r²SCAN", "surface_cells_of_wire_and_partner": [4, 9], "angle_between_their_shortest_lattice_vectors_deg": 0.1, "wire_strain_percent": 0, "partner_principal_strains_percent": [2.8, 2.5], "wire_thickness_A": 13.6, "partner_thickness_A": 11.0, "wire_atoms_in_a_full_layer": 12, "wire_atoms_added_at_the_interface": 0, "wires_outer_layers": [{"atoms": 12, "spacing_from_the_partners_first_layer_A": 2.36}], "pairs_across_the_interface": {"Mo-N": {"shortest_A": 3.85}, "Mo-Ta": {"shortest_A": 2.56, "within_3.89_A": {"pairs_per_nm2": 24.0, "mean_A": 3.26}}, "Si-N": {"shortest_A": 3.72}, "Si-Ta": {"shortest_A": 2.53, "within_3.37_A": {"pairs_per_nm2": 25.4, "mean_A": 2.82}}}, "work_of_separation_J_m2": 4.58, "work_of_parting_one_layer_within_the_wire_J_m2": 3.77, "found_by": "learned potentials' searches over translations and the number of the wire's formula units, with the lowest forms relaxed in r²SCAN. The orientation and termination were chosen, and the interface was kept sharp."}, "in_the_perfect_crystal": [{"form": "in place of Si", "r²SCAN": {"site_without_the_guest": {"neighbours": "9 Si at a mean 2.88 Å and 5 Mo at a mean 2.60 Å", "Voronoi_volume_A3": 13.4}, "guest_to_neighbours_A": {"Mo": [2.45, 2.72, 2.72, 2.73, 2.73], "Si": [2.66, 2.66, 2.66, 2.67, 2.79, 3.2, 3.2, 3.2, 3.21]}, "guest_Voronoi_volume_A3": 14.3, "largest_move_of_the_host_A": 0.12, "guest_Bader_charge_e": -0.69}}], "at_the_interface": [{"form": "in place of Si, 0.2 Å from the plane", "such_places_per_nm2": 1.41, "r²SCAN": {"site_without_the_guest": {"neighbours": "4 Si at a mean 2.63 Å, 4 Mo at a mean 2.68 Å and 3 Ta at a mean 2.85 Å", "Voronoi_volume_A3": 14.4}, "guest_off_that_site_A": 0.84, "guest_to_neighbours_A": {"Ta": [2.35, 2.35, 2.41], "Mo": [2.43], "Si": [2.64, 2.64, 3.23], "N": [2.96]}, "guest_Voronoi_volume_A3": 15.0, "largest_move_of_the_host_A": 0.19, "guest_Bader_charge_e": -0.87, "segregation_energy_eV": -1.46}}, {"form": "in place of Si, 1.4 Å from the plane", "such_places_per_nm2": 1.41, "r²SCAN": {"site_without_the_guest": {"neighbours": "4 Mo at a mean 2.58 Å, 6 Si at a mean 2.71 Å and 1 Ta at a mean 2.53 Å", "Voronoi_volume_A3": 13.2}, "guest_off_that_site_A": 0.34, "guest_to_neighbours_A": {"Ta": [2.36], "Mo": [2.52, 2.6, 2.83, 2.88], "Si": [2.61, 2.64, 2.71, 2.84, 3.17]}, "guest_Voronoi_volume_A3": 14.7, "largest_move_of_the_host_A": 0.24, "guest_Bader_charge_e": -0.81, "segregation_energy_eV": -1.45}}, {"form": "in place of Si, 1.4 Å from the plane", "such_places_per_nm2": 1.41, "r²SCAN": {"site_without_the_guest": {"neighbours": "4 Mo at a mean 2.57 Å, 6 Si at a mean 2.72 Å and 1 Ta at a mean 2.53 Å", "Voronoi_volume_A3": 13.2}, "guest_off_that_site_A": 0.36, "guest_to_neighbours_A": {"Ta": [2.37], "Mo": [2.45, 2.53, 2.84, 2.92], "Si": [2.68, 2.7, 2.73, 2.78, 3.17, 3.31]}, "guest_Voronoi_volume_A3": 14.8, "largest_move_of_the_host_A": 0.19, "guest_Bader_charge_e": -0.79, "segregation_energy_eV": -1.38}}, {"form": "in place of Si, 0.3 Å from the plane", "such_places_per_nm2": 1.41, "r²SCAN": {"site_without_the_guest": {"neighbours": "4 Mo at a mean 2.62 Å, 4 Si at a mean 2.65 Å and 3 Ta at a mean 2.93 Å", "Voronoi_volume_A3": 14.3}, "guest_off_that_site_A": 1.21, "guest_to_neighbours_A": {"Ta": [2.33, 2.36, 2.45], "Mo": [2.39], "Si": [2.61, 2.67], "N": [2.96]}, "guest_Voronoi_volume_A3": 15.0, "largest_move_of_the_host_A": 0.43, "guest_Bader_charge_e": -0.86, "segregation_energy_eV": -1.22}}, {"form": "in place of Si, 0.3 Å from the plane", "such_places_per_nm2": 1.41, "r²SCAN": {"site_without_the_guest": {"neighbours": "4 Mo at a mean 2.60 Å, 5 Si at a mean 2.79 Å and 3 Ta at a mean 2.91 Å", "Voronoi_volume_A3": 14.4}, "guest_off_that_site_A": 1.1, "guest_to_neighbours_A": {"Ta": [2.36, 2.4, 2.52], "Mo": [2.43, 2.95], "Si": [2.62, 2.72, 3.18, 3.26], "N": [3.04]}, "guest_Voronoi_volume_A3": 15.3, "largest_move_of_the_host_A": 0.39, "guest_Bader_charge_e": -0.85, "segregation_energy_eV": -0.84}}, {"form": "in place of Si, 1.1 Å from the plane (the roomiest site)", "such_places_per_nm2": 1.41, "r²SCAN": {"site_without_the_guest": {"neighbours": "4 Si at a mean 2.64 Å, 4 Mo at a mean 2.65 Å and 2 Ta at a mean 2.76 Å", "Voronoi_volume_A3": 14.5}, "guest_off_that_site_A": 0.5, "guest_to_neighbours_A": {"Si": [2.48, 2.83, 2.96, 2.98], "Ta": [2.5, 2.54, 2.95], "Mo": [2.53, 2.55, 3.08]}, "guest_Voronoi_volume_A3": 15.2, "largest_move_of_the_host_A": 0.27, "guest_Bader_charge_e": -0.83, "segregation_energy_eV": -0.66}}, {"form": "in place of Si, 3.5 Å from the plane (the tightest site)", "such_places_per_nm2": 1.41, "r²SCAN": {"site_without_the_guest": {"neighbours": "5 Si at a mean 2.57 Å and 5 Mo at a mean 2.60 Å", "Voronoi_volume_A3": 13.0}, "guest_to_neighbours_A": {"Si": [2.5, 2.7, 2.7, 2.71, 2.74], "Mo": [2.5, 2.55, 2.62, 2.7, 2.71]}, "guest_Voronoi_volume_A3": 13.8, "largest_move_of_the_host_A": 0.14, "guest_Bader_charge_e": -0.71, "segregation_energy_eV": -0.06}}], "lowest_form": {"segregation_energy_eV": {"r²SCAN": -1.46, "PBEsol": -1.21, "RPBE": -1.21}, "agreement": "The methods agree on the sign. In r²SCAN, PBEsol and RPBE the interface binds the guest. They span 0.25 eV, or 17% of the largest."}, "cohesion": {"method": "The cell is parted between its two materials by 13 Å of vacuum, with a dipole correction, and relaxed. The change in the work of separation is the guest's energy on the faces less that in its lowest form at the interface (Rice and Wang's measure), so a positive one strengthens it and a negative one embrittles it. This is ideal brittle parting, with no plasticity, and it matters only as far as the guest gathers there. r²SCAN relaxed 2 of the potential's forms on the faces. The two materials stay joined at the cell's second interface.", "lab_check": "This sort missed its lab check, of the sign of a guest's effect on adhesion. With the guest in the lowest form that counted on either face, r²SCAN (in some cases r²SCAN+rVV10) had the right sign in 12 of 13 cases where it lowers a measured adhesion, and in 6 of 11 where it raises one (3 of 11 before we found values on oxides' faces unsound, and stopped counting them). With the guest kept on the wire's face those were 9 of 13 and 9 of 11. Most of the measurements are loose, and a bare face can be far more reactive than a real one.", "doubts": ["Some of these results are doubtful; see the notes after them."], "with_the_guest_on_the_face_of_the_wire": {"form": "1.8 Å beyond the outermost plane of the face of MoSi2, with one Si site left empty 2.4 Å away", "r²SCAN": {"site_without_the_guest": {"neighbours": "4 Si at a mean 2.61 Å and 4 Mo at a mean 2.61 Å"}, "guest_off_that_site_A": 2.36, "guest_to_neighbours_A": {"Si": [2.31], "Mo": [2.61]}, "largest_move_of_the_host_A": 0.14, "guest_Bader_charge_e": -0.71, "change_in_work_function_eV": 0.3, "segregation_energy_eV": -5.09}, "change_in_work_of_separation_eV_per_guest": {"r²SCAN": -3.63, "PBEsol": -3.02, "RPBE": -3.58}, "at_this_coverage": {"r²SCAN": {"J_m2": -0.82, "percent_of_the_clean_work": -17.9}}, "agreement": "The methods agree on the sign. In r²SCAN, PBEsol and RPBE it lowers the work of this parting, which isn't the easiest. They span 0.61 eV, or 17% of the largest."}, "with_the_guest_on_the_face_of_the_other_material": {"form": "1.8 Å beyond the outermost plane of the face of TaN, with one Si site left empty on the other face", "r²SCAN": {"site_without_the_guest": {"neighbours": "4 Si at a mean 2.61 Å and 4 Mo at a mean 2.61 Å"}, "guest_to_neighbours_A": {"Ta": [2.53, 2.53, 2.54], "N": [3.19]}, "largest_move_of_the_host_A": 0.08, "guest_Bader_charge_e": -0.71, "change_in_work_function_eV": -0.25, "segregation_energy_eV": -6.64}, "change_in_work_of_separation_eV_per_guest": {"r²SCAN": -5.18, "PBEsol": -4.54, "RPBE": -4.93}, "at_this_coverage": {"r²SCAN": {"J_m2": -1.17, "percent_of_the_clean_work": -25.6}}, "agreement": "The methods agree on the sign. In r²SCAN, PBEsol and RPBE it lowers the work of separation of the interface. They span 0.64 eV, or 12% of the largest."}, "notes_on_the_results": {"doubts": ["In r²SCAN, on the faces, the cell without the guest is magnetic, which may be an artefact.", "The clean MoSi2 parts more easily within itself, so this isn't where the joint would break, and its own atoms may also gain by staying on the other face."]}}, "structure": {"about": "The lowest form at the interface, relaxed in r²SCAN, in Å, from the guest outwards. The interface is normal to z.", "cell": [[9.035, 0.0, 0.0], [4.496, 7.837, 0.0], [-0.118, 0.205, 24.664]], "atoms": "Cl 0.00 0.00 0.00; Ta 1.63 -0.78 1.50; Ta -1.62 -0.79 1.51; Ta 0.00 1.79 1.61; Mo 0.02 2.23 -0.96; Si 2.38 0.66 -0.94; Si -2.38 0.70 -0.91; N 0.00 0.07 2.96; Mo -2.29 -1.87 -0.98; Mo 2.35 -1.90 -0.99; Si 0.03 -3.00 -1.20; Mo 1.19 0.16 -3.27; Si -1.08 -1.16 -3.13; Si -1.08 1.42 -3.13; Ta 0.00 -3.37 1.31; Ta 2.97 1.88 1.41; Ta -3.02 1.90 1.43; N -1.52 -2.51 2.86; N 1.54 -2.51 2.86; N 3.03 0.12 2.89; N -3.03 0.11 2.90; Si -2.32 3.41 -0.87; Si 1.18 -2.43 -3.25; Si 2.36 3.41 -0.87; N 1.50 2.72 2.93; N -1.51 2.72 2.92; Si 1.15 2.75 -3.18; Ta 1.51 -0.78 4.31; Ta -1.50 -0.78 4.33; Mo -3.36 0.14 -3.25; Si -4.52 -0.58 -1.22; Ta 0.00 1.83 4.36; Ta -4.50 -0.73 1.34; Ta -3.09 -3.41 1.42; Si 3.39 -1.19 -3.28; Si 3.42 1.44 -3.24; Mo 4.52 2.07 -0.98; Mo -1.10 -3.80 -3.23; Si -3.35 -2.48 -3.22; Ta 0.01 -3.39 4.26; Si 0.03 -0.50 -5.45; Si -4.51 -3.07 -0.86; Ta 3.01 1.84 4.30; Ta -3.02 1.84 4.31; N 0.00 0.09 5.76; Mo 0.02 2.11 -5.49; N -4.50 -2.51 2.88; Si 2.26 0.79 -5.46; Si -2.24 0.79 -5.48; N 4.51 2.70 2.85; Mo -2.23 -1.82 -5.48; Mo 2.29 -1.82 -5.51; Ta -3.00 -3.39 4.30; Ta -4.51 -0.77 4.29; Si 0.02 -3.13 -5.48; N 1.51 -2.52 5.71; N -1.49 -2.52 5.74; N -3.01 0.09 5.75; N 3.03 0.10 5.74; N -1.51 2.70 5.74; N 1.52 2.70 5.76; Si -2.22 3.41 -5.47; Si 2.28 3.41 -5.49; Ta -5.93 -3.41 1.43; Si 5.67 2.74 -3.21; Si -4.48 -0.50 -5.50; Ta 1.51 -0.78 7.15; Ta -1.50 -0.78 7.20; Ta 0.00 1.83 7.19; Mo 4.54 2.10 -5.50; Mo -5.61 -3.79 -3.22; N -4.50 -2.51 5.73; Si -4.50 -3.14 -5.47; N 4.51 2.70 5.73; Mo 1.15 0.14 -7.73; Si -1.12 -1.16 -7.72; Ta 0.01 -3.39 7.14; Si -1.10 1.47 -7.74; Ta -3.01 1.83 7.17; Ta 3.02 1.83 7.19; Ta -6.01 -3.38 4.30; Si 1.17 -2.46 -7.75; Si 1.12 2.76 -7.74; Mo -3.37 0.15 -7.75; Ta -2.99 -3.39 7.18; Ta -4.50 -0.79 7.17; Si 3.40 -1.17 -7.76; Si 3.42 1.47 -7.73; N 0.02 0.09 8.61; Mo -1.10 -3.77 -7.75; Si -3.36 -2.46 -7.72; N 1.47 -2.50 8.51; N -1.49 -2.54 8.61; N 3.05 0.08 8.58; N -1.50 2.71 8.57; N 1.52 2.70 8.59; N -3.01 0.09 8.63; Ta -6.01 -3.39 7.14; Si 0.04 -0.49 -9.94; Si 5.66 2.76 -7.73; N -4.50 -2.54 8.57; N 4.53 2.68 8.58; Ta 1.54 -0.77 9.98; Ta 0.04 1.90 10.03; Si 2.24 0.79 -9.94; Mo 0.01 2.11 -10.00; Ta -1.48 -0.81 10.14; Mo -5.62 -3.77 -7.76; Si -2.26 0.81 -10.01; Mo -2.25 -1.80 -9.98; Mo 2.29 -1.81 -10.03; Si 0.03 -3.11 -10.02; Ta 0.01 -3.43 9.97; Ta -2.95 1.82 10.03; Ta 3.06 1.82 10.13; Si 2.27 3.43 -10.01; Si -2.23 3.43 -10.05; Si -4.50 -0.49 -10.00; Ta -4.49 -0.84 10.03; Ta -3.04 -3.48 10.06; Mo 4.54 2.13 -10.00; Si -4.49 -3.12 -10.03; Si -1.07 -1.15 -12.02; Ta -6.11 -3.32 9.93; Mo 1.10 0.15 -12.22; Si 1.09 -2.26 12.19; Si -1.27 1.61 12.33; Si 3.36 1.45 -12.01; Si 1.08 2.91 12.32; Mo -3.43 0.19 -12.23; Si 3.19 -0.91 12.30; Mo -1.12 -3.71 -12.25; Si -3.45 -2.14 12.33; Si 5.48 3.04 12.31; Mo -5.51 -3.82 -12.25"}, "run_times": ["relaxations with the learned potential PET-MAD, which propose the guest's sites, 3 runs (81 to 135 atoms): 30 to 294 s each on 16 vCPUs (AMD EPYC, Intel Xeon).", "r²SCAN relaxation, 13 runs (81 to 135 atoms): 67 to 970 s each on 8 vCPUs (AMD EPYC, Intel Xeon).", "r²SCAN single point, with a search for lower electronic states, in the DFT code, 4 runs (81 atoms): 231 to 413 s each on 8 vCPUs (AMD EPYC).", "PBEsol stresses of the perfect crystal, for its lattice, in the DFT code (3 atoms): 20 s on 16 vCPUs (AMD EPYC).", "PBEsol single point, with a search for lower electronic states, in the DFT code, 4 runs (81 atoms): 127 to 210 s each on 8 vCPUs (AMD EPYC).", "RPBE stresses of the perfect crystal, for its lattice, in the DFT code (3 atoms): 19 s on 16 vCPUs (AMD EPYC).", "RPBE single point, with a search for lower electronic states, in the DFT code, 4 runs (81 atoms): 194 to 352 s each on 8 vCPUs (AMD EPYC, Intel Xeon).", "r²SCAN single point, with a search for lower electronic states, in the DFT code, 2 runs (135 atoms): 699 to 815 s each on 16 vCPUs (AMD EPYC).", "r²SCAN single point, with a search for lower electronic states, in the DFT code, 9 runs (135 atoms): 42 to 166 s each on one H200.", "PBEsol single point, with a search for lower electronic states, in the DFT code, 5 runs (135 atoms): 23 to 97 s each on one H200.", "RPBE single point, with a search for lower electronic states, in the DFT code, 5 runs (135 atoms): 24 to 83 s each on one H200.", "r²SCAN relaxation, in which at least one calculation stopped for want of memory, 3 runs: 698 to 1,070 s each on 8 vCPUs (AMD EPYC).", "r²SCAN relaxation, 3 runs (135 atoms): 15 to 22 s each on one H200.", "rev-vdW-DF2 stresses of the perfect crystal, for its lattice, in the DFT code (3 atoms): 36 s on 16 vCPUs (Intel Xeon).", "rev-vdW-DF2 single point, with a search for lower electronic states, in the DFT code, 2 runs (81 atoms): 102 to 119 s each on 8 vCPUs (AMD EPYC).", "r²SCAN relaxation (432 atoms): 22 s on one H100.", "r²SCAN single point, with a search for lower electronic states, in the DFT code, 2 runs (432 atoms): 69 to 87 s each on one H100.", "PBEsol single point, with a search for lower electronic states, in the DFT code, 2 runs (432 atoms): 21 to 34 s each on one H100.", "RPBE single point, with a search for lower electronic states, in the DFT code, 2 runs (432 atoms): 23 to 35 s each on one H100.", "rev-vdW-DF2 single point, with a search for lower electronic states, in the DFT code, 2 runs (432 atoms): 25 to 34 s each on one H100."]}